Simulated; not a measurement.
{"formula": "Fe3Al", "space_group": "P6_3/mmc", "property": "electric field gradients and quadrupole couplings", "method": {"name": "r²SCAN", "program": "dft", "known_error": "In our tests on 74 crystals, none a known magnet or with a U, 83 quadrupole couplings lay typically 10% from the measured ones, but small ones can be far off, and in four salts with nearly degenerate d orbitals Fe's Mössbauer splittings were mostly 1.6 to 3 times too large."}, "notes": ["The gradients are for atoms at rest. Vzz is the tensor's principal value of largest size. A coupling is the size of eQVzz/h, for the isotope's tabulated quadrupole moment Q (Stone, IAEA, INDC(NDS)-0833, 2021).", "The gradients are those of the magnetic state, whose order, uneven filling of the orbitals or slight distortion can give a site a gradient or an asymmetry that the structure's symmetry forbids. Where it makes a site's atoms differ, the largest is given. An NQR line leaves out the hyperfine field of that order, which would split it.", "The remaining notes are on the crystal's structure and ground state.", "r²SCAN puts the magnetic metals Cr, Fe and Co too low in energy beside many of their compounds, so one that has been made can seem unstable, most of all where that element is among its competing phases.", "r²SCAN can give a metal moments that are too large, or that the real one lacks, and can choose the wrong order."], "caution": "Some of these results are doubtful; see the notes after them.", "values": {"sites": {"Fe": {"Vzz_1e21_V_per_m2": 2.67, "asymmetry": 0.33}, "Al": {"Vzz_1e21_V_per_m2": 0.15, "asymmetry": 0.0, "Vzz_axis": "along c", "isotope": "27Al", "quadrupole_coupling_size_MHz": 0.543, "highest_NQR_line_MHz": 0.163}}}, "structure": {"cell": {"a": 5.172, "c": 4.23}, "sites": [["Fe", "6h", 0.841, 0.682, 0.25], ["Al", "2c", "1/3", "2/3", 0.25]], "relaxed_in": "r²SCAN", "starting_structure": "a calculated one from the Open Quantum Materials Database"}, "ground_state": {"method": "r²SCAN", "program": "dft", "energy_above_hull_meV_per_atom": 50, "magnetic_order": "ferromagnetic"}, "notes_on_the_results": {"notes": ["By Löwdin's projections, Al's p orbital along the axis of Vzz holds 0.96 electrons, and the two across it 0.92 each on average. These counts move charge from anions to cations, so they compare only between sites with like neighbours, and to about 0.03 electron. In our tests an imbalance of under 0.2 electron followed the gradient poorly.", "At Fe, a coarser mesh of k-points may change the gradient by up to a quarter, or by 0.04 × 10²¹ V/m² where it is small.", "The remaining notes are on the crystal's structure and ground state.", "The crystal lies 50 meV per atom above another structure of this formula, one from our own calculations in space group R-3m."]}, "run_times": {"this_property": ["r²SCAN single point with electric field gradients, 2 runs (8 atoms, spin-polarised): 25 s (2,160 k-points) and 63 s (4,864 k-points) on 16 vCPUs (AMD EPYC).", "r²SCAN single point (8 atoms, 1,200 k-points, spin-polarised): 71 s on 4 vCPUs (AMD EPYC).", "Together these used 28 vCPU-minutes."]}}